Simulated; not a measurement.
{"formula": "Cs2CuFe3F12", "space_group": "P-1", "property": "Bader charges", "method": {"name": "r²SCAN+U (U = 2.5 eV on Fe), with Bader's analysis of the density", "program": "our DFT code", "known_error": "In our tests on over 100 crystals, our DFT code's and VASP's mean charges of an element differed by 0.01 e in the median, and by about 0.3 e at most, in perchlorates, where our DFT code's match a calculation with all the electrons."}, "notes": ["Sites are numbered by element in the order of the structure's list, and are given only where an element's atoms differ by 0.05 e or more.", "A Bader charge is not an oxidation state: in a salt it's usually smaller, and in an alloy it also counts how the atoms share the space.", "Our own script averages the atoms' charges, and gives any maximum of the density on a bond between two like atoms of a non-metal or metalloid to those atoms.", "The remaining notes are on the crystal's structure and ground state.", "r²SCAN+U can choose the wrong magnetic order, or give one to a crystal that really has none.", "With a U, an order of the d orbitals can distort a crystal far more than it really does."], "caution": "The crystal's structure or ground state is in some doubt; see the notes after the results.", "structure": {"cell": {"a": 7.207, "b": 7.318, "c": 7.45, "alpha": 91.33, "beta": 118.03, "gamma": 119.27}, "sites": [["Cs", "2i", 0.2565, 0.3739, 0.6318], ["Cu", "1a", 0, 0, 0], ["Fe", "1c", 0, 0.5, 0], ["Fe", "1d", 0.5, 0, 0], ["Fe", "1f", 0.5, 0, 0.5], ["F", "2i", 0.1261, 0.3155, 0.0738], ["F", "2i", 0.242, 0.6899, 0.3022], ["F", "2i", 0.2441, 0.0706, 0.9327], ["F", "2i", 0.25, 0.6625, 0.9337], ["F", "2i", 0.2764, 0.0869, 0.3456], ["F", "2i", 0.3546, 0.9201, 0.6708]], "relaxed_in": "r²SCAN+U (U = 2.5 eV on Fe)", "starting_structure": "a calculated one from the Alexandria database"}, "values": {"mean_charges_e": {"Cs": 0.95, "Cu": 1.44, "Fe": 1.97, "F": -0.77}, "charges_of_unlike_sites_e": {"Fe1": 2.14, "Fe2": 1.63, "Fe3": 2.13}, "mean_basin_volumes_Å3": {"Cs": 38.3, "Cu": 8.8, "Fe": 7.9, "F": 14.7}}, "ground_state": {"method": "r²SCAN+U", "program": "our DFT code", "energy_above_hull_meV_per_atom": 0, "magnetic_order": "ferrimagnetic", "kind_of_order_is_decided_in_this_method": false}, "notes_on_the_results": {"notes": ["The remaining notes are on the crystal's structure and ground state.", "The crystal's relaxation began in space group R-3m with 18 atoms in the primitive cell, and didn't keep that symmetry.", "The magnetic order is undecided, since the runs disagree on how the lowest states rank.", "The crystal has moments on Cu, which has no U, and in our tests on such compounds the gap in r²SCAN+U was typically a third of HSE06's."]}, "run_times": {"this_property": ["Our DFT code, r²SCAN+U single point with Bader charges (18 atoms, 5×5×5 k-mesh, spin-polarised): 1.9 min on 16 vCPUs (Intel Xeon)."]}}